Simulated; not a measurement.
{"formula": "La2Mn3IrSi4", "space_group": "P-4m2", "property": "magnetic moments under pressure", "method": {"name": "r²SCAN, from cells of slightly less and more volume with the shape and atoms relaxed, at 0 K", "program": "dft", "known_error": "In our tests of r²SCAN on three strongly magnetic metals, the net moment's fall with pressure was within 12% of the measured one in two of them, but three times too small in YFe₂, and in 29 crystals whose d ln m/d ln V was 1 or more, another meta-GGA found no magnetic order in half, and typically differed by a factor of two in the rest."}, "notes": ["The values leave out spin–orbit coupling.", "The remaining notes are on the crystal's structure and ground state.", "r²SCAN can give a metal moments that are too large, or that the real one lacks, and can choose the wrong order."], "values": {"log_moment_slope_with_log_volume": 0.7, "hydrostatic_bulk_modulus_GPa": 102}, "structure": {"cell": {"a": 4.171, "c": 10.461}, "sites": [["La", "2g", 0, 0.5, 0.2539], ["Mn", "1a", 0, 0, 0], ["Mn", "1b", 0.5, 0.5, 0], ["Mn", "1c", 0.5, 0.5, 0.5], ["Ir", "1d", 0, 0, 0.5], ["Si", "2g", 0, 0.5, 0.6228], ["Si", "2g", 0, 0.5, 0.8647]], "relaxed_in": "r²SCAN", "starting_structure": "a calculated one, made by putting other elements into a structure from the Materials Project or the Crystallography Open Database and relaxing it with the learned potential PET-OMat"}, "ground_state": {"method": "r²SCAN", "program": "dft", "energy_above_hull_meV_per_atom": 8, "magnetic_order": "ferrimagnetic"}, "notes_on_the_results": {"notes": ["With 2% less and more volume (steps of 0.02 in ln V), and the shape and atoms relaxed, in the same magnetic order, the pressure changes by +2.12 and −1.97 GPa, which is a bulk modulus of 102 GPa. Each 1% of volume changes a by 0.34% and c by 0.33%.", "The integral of the spin density's size, which is 1.27 μB per atom, changes by −1.48% when squeezed and by +1.33% when stretched, so d ln m/d ln V is 0.70. The net moment changes by −0.028 and +0.019 μB per formula unit."]}, "run_times": {"this_property": ["r²SCAN relaxation in a fixed cell, 7 runs (10 atoms, 486 k-points, spin-polarised): from 20 s (1 step) to 43 s (4 steps) on 16 vCPUs (AMD EPYC), summing to 3.4 min."]}}